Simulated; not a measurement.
{"formula": "CuPS4", "space_group": "C2/c", "property": "band gap under pressure", "method": {"name": "r²SCAN+rVV10, from cells of slightly less and more volume with the shape and atoms relaxed, at 0 K", "program": "dft", "known_error": "In our tests of r²SCAN on nine mostly stiff crystals without moments, the gap's dE/d ln V was on average 1.0 eV from the measured one and its dE/dP 7 meV per GPa, though a soft crystal's error per GPa can be many times that."}, "notes": ["Its molecules, chains or layers are only weakly bound to one another, so the modulus, and any slope per GPa, is rough.", "The remaining notes are on the crystal's structure and ground state.", "r²SCAN+rVV10 puts Cu's and Ag's filled d levels too high, so such a compound's gap is typically 0.6 to 1.1 eV too narrow, and can close."], "caution": "Some of these results are doubtful; see the notes after them.", "structure": {"cell": {"a": 12.118, "b": 8.934, "c": 5.573, "beta": 106.93}, "sites": [["Cu", "4c", 0.25, 0.25, 0], ["P", "4e", 0, 0.7483, 0.25], ["S", "8f", 0.0986, 0.3687, 0.0508], ["S", "8f", 0.1305, 0.1342, 0.6752]], "relaxed_in": "r²SCAN+rVV10", "starting_structure": "a calculated one from the Alexandria database"}, "values": {"gap_slope_with_pressure_meV_per_GPa": -110, "gap_slope_with_log_volume_eV": 1.23, "least_direct_gap_slope_with_log_volume_eV": 0.48, "hydrostatic_bulk_modulus_GPa": 11.1}, "ground_state": {"method": "r²SCAN+rVV10", "program": "dft", "energy_above_hull_meV_per_atom": 51, "band_gap_eV": 0.96, "magnetic_order": "none"}, "notes_on_the_results": {"notes": ["With 2% less and more volume (steps of 0.02 in ln V), and the shape and atoms relaxed, the pressure changes by +0.24 and −0.20 GPa, which is a bulk modulus of 11.1 GPa. Each 1% of volume changes a by 0.12%, b by 0.57% and c by 0.38%, and the angles too.", "The r²SCAN+rVV10 gap changes by −25 meV when squeezed and by +24 meV when stretched, so dE/d ln V is 1.23 eV and dE/dP is −110.0 meV per GPa.", "The least direct gap changes by −9 meV when squeezed and by +10 meV when stretched, so its dE/d ln V is 0.48 eV and its dE/dP is −42.9 meV per GPa.", "A slope of under 1 eV in the volume is within the method's error, so even its sign is unsure.", "The remaining notes are on the crystal's structure and ground state.", "The crystal's relaxation began in space group P-1 with 12 atoms in the primitive cell, and ended within 0.03 Å of the higher symmetry of space group C2/c.", "Learned potentials relaxed some other structures of this formula and put them higher, and DFT didn't calculate them, so one may still be lower."]}, "run_times": {"this_property": ["r²SCAN+rVV10 relaxation in a fixed cell, 11 runs (12 atoms, 168 k-points): from 14 s (1 step) to 37 s (5 steps) on 16 vCPUs (AMD EPYC), summing to 4.4 min.", "r²SCAN+rVV10 single point with band energies, 3 runs (12 atoms, bands at 85 k-points): from 10 s (80 k-points) to 13 s (90 k-points) on 16 vCPUs (AMD EPYC), summing to 34 s.", "Together these used 79 vCPU-minutes."]}}